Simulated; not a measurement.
{"material": "amorphous Ti₀.₉Ta₀.₁O₂.₀₅ on InAlAs₂", "family": "amorphous insulators on silicon, germanium and other cubic channels", "design": {"channel": "InAlAs2", "host": "Ti", "guest": "Ta", "share": 0.1, "nitrogen": 0}, "what": "one periodic stack of amorphous Ti₀.₉Ta₀.₁O₂.₀₅ and InAlAs₂(001), with two interfaces", "formula": "Al24In24Ta4Ti40As40O102", "method": "A stack is periodic, with two abrupt interfaces on InAlAs₂(001), and has no native oxide, interlayer, hydrogen or fixed charge. Both of the channel's faces end in Al and In. The insulator has just enough extra anions to take the electrons of the faces' cut bonds. The channel is an unstrained, ordered cell of eight atoms, and not a random alloy. The insulator was melted and quenched between the faces by the learned potential PET-MAD, with every mass set to 25 u, under restraints that keep the channel whole, its back bonds free of anions, the anions apart and the film unpolarised. Then r²SCAN relaxed it for up to about eight steps at one k-point, with the channel's inner planes held, and lined up the two sides by the potentials at their atoms. The insulator's edges are medians over 6 cells of the glass alone, which PET-MAD quenched and r²SCAN relaxed. They are from PBE0 with 1/ε∞ of exact exchange, in one snapshot of PET-MAD's zero-point and 300 K vibrations. The channel's edges are HSE06's at r²SCAN's lattice, with the valence edge raised as spin–orbit coupling raises r²SCAN's. The code is our DFT code, but for the channel's lattice and spin–orbit shift and the glass's ε∞, which are VASP's.", "check_against_measurements": {"summary": "This method failed its check, against internal photoemission from one group on 12 channels and photoemission from seven groups on silicon. Between channels, a change in the insulator's conduction edge over the channel's valence edge was 0.68 eV off (root mean square), where 0.5 was allowed and predicting no change gives 0.70. A change of insulator was 0.69 eV off for electrons, against 0.64, and 0.87 for holes, against 0.92. Without silica, both were about twice as far off as predicting no change. Against internal photoemission, the conduction edges of insulators other than silica lay 0.5 eV too low on silicon, on average, and 0.5 eV too high on germanium. Barriers for holes were 0.7 eV too high on average, and Al₂O₃'s and HfO₂'s on silicon 0.9 to 2.3 eV too high. Nine of the alloy channels weren't compared, SiGe among them. The channel's gap, which the barrier for electrons subtracts, is unchecked, as are the density, the permittivity and the bonds.", "properties": {}}, "caveats": ["The potential feels no long-range field, and it sets where the ions near the interface end up, and so the interface's dipole. Melting eight pairs again in r²SCAN moved their mean barriers by up to 0.7 eV, and the standard errors leave that out.", "A stack has a gap if r²SCAN gives it over 0.3 eV at its one k-point. The others are averaged in, and the mean is unsound if they are the majority.", "By our own rule, a cell is partly crystallised if its cations' strongest Bragg peak is over half a perfect crystal's. Glassy ones have 0.15 to 0.4 of it, and some lie between.", "The hybrid's gaps of these glasses can miss those of real films by about 2 eV either way. Silica's is 9.9 eV against a measured 8.9 (Afanas'ev and Stesmans, 2000)."], "this_stack": {"electron_barrier_ev": 0.181, "hole_barrier_ev": 3.113, "r2scan_gap_at_one_k_point_ev": 0.918}, "mean_of_all_stacks": {"electron_barrier_ev": 0.336, "hole_barrier_ev": 2.956, "percent_with_a_gap": 100.0}, "partly_crystallised": false, "strongest_bragg_peak_of_the_cations": 0.201, "mean_atom_of_the_channel_faces": {"bonds_to_insulator_anions": 2.188, "bonds_to_insulator_cations": 0.188, "bonds_along_the_face": 0.0, "share_with_under_four_bonds": 0.0}, "largest_force_left_ev_angstrom": 0.107, "quench_ps": 13.8, "structure_from_learned_potential": {"lattice_angstrom": [[11.771, 0.0, 0.0], [0.0, 11.771, 0.0], [0.0, 0.0, 32.359]], "sites_fractional": [["Al", 0.9885, 0.9683, 0.4505], ["In", 0.2752, 0.2707, 0.4494], ["Al", 0.02, 0.5073, 0.4593], ["In", 0.2261, 0.7182, 0.4479], ["Al", 0.4977, 0.9994, 0.463], ["In", 0.7224, 0.2268, 0.4456], ["Al", 0.476, 0.4643, 0.4758], ["In", 0.7655, 0.7706, 0.4525], ["As", 0.1071, 0.3702, 0.4098], ["As", 0.4045, 0.1394, 0.4051], ["As", 0.1158, 0.8694, 0.4035], ["As", 0.3912, 0.6158, 0.4101], ["As", 0.6055, 0.3888, 0.4118], ["As", 0.8867, 0.117, 0.4099], ["As", 0.6058, 0.8764, 0.411], ["As", 0.8937, 0.6268, 0.4124], ["Al", 0.9985, 0.2472, 0.3638], ["In", 0.2594, 0.0106, 0.3648], ["Al", 0.9972, 0.7468, 0.3619], ["In", 0.2486, 0.4994, 0.3651], ["Al", 0.5084, 0.2633, 0.3615], ["In", 0.7442, 0.9951, 0.3638], ["Al", 0.4948, 0.7468, 0.3648], ["In", 0.7522, 0.5034, 0.3661], ["As", 0.1142, 0.125, 0.3183], ["As", 0.3858, 0.375, 0.3183], ["As", 0.1142, 0.625, 0.3183], ["As", 0.3858, 0.875, 0.3183], ["As", 0.6142, 0.125, 0.3183], ["As", 0.8858, 0.375, 0.3183], ["As", 0.6142, 0.625, 0.3183], ["As", 0.8858, 0.875, 0.3183], ["Al", 0.0, 0.0, 0.2728], ["In", 0.25, 0.25, 0.2728], ["Al", 0.0, 0.5, 0.2728], ["In", 0.25, 0.75, 0.2728], ["Al", 0.5, 0.0, 0.2728], ["In", 0.75, 0.25, 0.2728], ["Al", 0.5, 0.5, 0.2728], ["In", 0.75, 0.75, 0.2728], ["As", 0.1142, 0.375, 0.2273], ["As", 0.3858, 0.125, 0.2273], ["As", 0.1142, 0.875, 0.2273], ["As", 0.3858, 0.625, 0.2273], ["As", 0.6142, 0.375, 0.2273], ["As", 0.8858, 0.125, 0.2273], ["As", 0.6142, 0.875, 0.2273], ["As", 0.8858, 0.625, 0.2273], ["Al", 0.0, 0.25, 0.1819], ["In", 0.25, 0.0, 0.1819], ["Al", 0.0, 0.75, 0.1819], ["In", 0.25, 0.5, 0.1819], ["Al", 0.5, 0.25, 0.1819], ["In", 0.75, 0.0, 0.1819], ["Al", 0.5, 0.75, 0.1819], ["In", 0.75, 0.5, 0.1819], ["As", 0.1142, 0.125, 0.1364], ["As", 0.3858, 0.375, 0.1364], ["As", 0.1142, 0.625, 0.1364], ["As", 0.3858, 0.875, 0.1364], ["As", 0.6142, 0.125, 0.1364], ["As", 0.8858, 0.375, 0.1364], ["As", 0.6142, 0.625, 0.1364], ["As", 0.8858, 0.875, 0.1364], ["Al", 0.9916, 0.0064, 0.092], ["In", 0.2494, 0.2511, 0.0901], ["Al", 0.004, 0.4999, 0.0888], ["In", 0.2458, 0.7523, 0.0886], ["Al", 0.4924, 0.0034, 0.0906], ["In", 0.7456, 0.256, 0.091], ["Al", 0.5069, 0.495, 0.0913], ["In", 0.7508, 0.7485, 0.0879], ["As", 0.1214, 0.3765, 0.042], ["As", 0.3817, 0.1281, 0.0422], ["As", 0.1063, 0.8911, 0.047], ["As", 0.3814, 0.6072, 0.049], ["As", 0.6199, 0.3787, 0.0429], ["As", 0.88, 0.1313, 0.0452], ["As", 0.6039, 0.8782, 0.0461], ["As", 0.8905, 0.6222, 0.0422], ["Al", 0.9946, 0.2569, 0.9988], ["In", 0.2073, 0.0454, 0.9991], ["Al", 0.9937, 0.7704, 0.0], ["In", 0.2979, 0.4559, 0.9959], ["Al", 0.5043, 0.252, 0.9955], ["In", 0.7208, 0.0262, 0.0035], ["Al", 0.4651, 0.7562, 0.0073], ["In", 0.7745, 0.4785, 0.9929], ["O", 0.1901, 0.4146, 0.6423], ["O", 0.9697, 0.2655, 0.9001], ["O", 0.3862, 0.7879, 0.9138], ["O", 0.1066, 0.7335, 0.9652], ["O", 0.8836, 0.8534, 0.979], ["Ti", 0.9339, 0.2315, 0.7382], ["O", 0.0178, 0.2929, 0.6568], ["O", 0.341, 0.0689, 0.7402], ["O", 0.5748, 0.2919, 0.581], ["O", 0.6788, 0.7466, 0.5082], ["O", 0.135, 0.1892, 0.5884], ["Ti", 0.9561, 0.9061, 0.5339], ["O", 0.3294, 0.4598, 0.5699], ["Ti", 0.4956, 0.0585, 0.7406], ["O", 0.5602, 0.2069, 0.6568], ["O", 0.4084, 0.7607, 0.5659], ["Ti", 0.0115, 0.0576, 0.7963], ["O", 0.3452, 0.9963, 0.4655], ["O", 0.3806, 0.4405, 0.6876], ["Ti", 0.3427, 0.7446, 0.8603], ["O", 0.3374, 0.8224, 0.9926], ["O", 0.0324, 0.1136, 0.7321], ["O", 0.5237, 0.77, 0.6463], ["Ti", 0.9296, 0.4223, 0.916], ["Ti", 0.5828, 0.9083, 0.8268], ["O", 0.6002, 0.9161, 0.5837], ["O", 0.4511, 0.0256, 0.622], ["O", 0.4754, 0.1216, 0.552], ["O", 0.3594, 0.3402, 0.8594], ["O", 0.0751, 0.1587, 0.9691], ["O", 0.5134, 0.5059, 0.6174], ["O", 0.6993, 0.7154, 0.9044], ["O", 0.2175, 0.1655, 0.5006], ["Ti", 0.8332, 0.8307, 0.821], ["O", 0.3674, 0.6017, 0.8428], ["Ta", 0.615, 0.0915, 0.9142], ["O", 0.3289, 0.1002, 0.8357], ["Ti", 0.8669, 0.2792, 0.6371], ["O", 0.8331, 0.1476, 0.6155], ["O", 0.4813, 0.9699, 0.7877], ["O", 0.6103, 0.0299, 0.8583], ["Ti", 0.6401, 0.4243, 0.6011], ["Ti", 0.1134, 0.2321, 0.535], ["O", 0.2119, 0.6362, 0.5507], ["O", 0.8172, 0.8557, 0.5642], ["O", 0.4316, 0.6137, 0.7308], ["O", 0.0176, 0.3607, 0.7374], ["O", 0.1353, 0.3847, 0.5301], ["Ti", 0.2233, 0.7834, 0.5583], ["Ta", 0.0628, 0.1434, 0.9053], ["O", 0.4385, 0.4185, 0.782], ["Ti", 0.7644, 0.9956, 0.5889], ["O", 0.3357, 0.6087, 0.6373], ["O", 0.945, 0.9223, 0.7968], ["Ti", 0.8898, 0.4883, 0.5489], ["Ti", 0.9438, 0.6257, 0.6332], ["O", 0.5952, 0.6722, 0.573], ["O", 0.234, 0.5448, 0.9451], ["O", 0.4033, 0.3356, 0.9723], ["Ti", 0.85, 0.1957, 0.5504], ["O", 0.6817, 0.2279, 0.894], ["O", 0.0459, 0.5032, 0.8966], ["O", 0.9316, 0.4533, 0.4975], ["O", 0.7284, 0.3645, 0.6424], ["O", 0.0695, 0.9899, 0.4957], ["Ti", 0.6551, 0.2703, 0.697], ["O", 0.9115, 0.3559, 0.9715], ["O", 0.514, 0.7945, 0.8549], ["Ti", 0.1827, 0.07, 0.7186], ["O", 0.3005, 0.8527, 0.8221], ["Ti", 0.5925, 0.219, 0.5239], ["Ti", 0.4739, 0.1895, 0.6118], ["Ti", 0.0713, 0.4379, 0.6924], ["Ti", 0.3454, 0.4454, 0.6247], ["Ta", 0.8747, 0.9008, 0.9224], ["O", 0.2401, 0.8251, 0.614], ["O", 0.9965, 0.9939, 0.9161], ["O", 0.4899, 0.6013, 0.4981], ["Ta", 0.5666, 0.9248, 0.6449], ["O", 0.153, 0.9642, 0.6825], ["O", 0.4615, 0.1441, 0.9098], ["O", 0.5721, 0.9285, 0.9311], ["O", 0.7192, 0.9667, 0.6448], ["O", 0.9535, 0.5213, 0.6756], ["O", 0.6149, 0.4068, 0.7151], ["Ti", 0.1715, 0.2582, 0.6372], ["O", 0.9108, 0.0373, 0.5596], ["O", 0.7308, 0.4896, 0.5639], ["O", 0.2113, 0.1979, 0.9043], ["O", 0.2992, 0.968, 0.5529], ["O", 0.9331, 0.7524, 0.9062], ["O", 0.5323, 0.9621, 0.7004], ["O", 0.3294, 0.429, 0.4813], ["Ti", 0.1639, 0.8204, 0.6605], ["Ti", 0.31, 0.9915, 0.7989], ["Ti", 0.3467, 0.1988, 0.8792], ["O", 0.2175, 0.9631, 0.9412], ["O", 0.1428, 0.5765, 0.4765], ["O", 0.5696, 0.4517, 0.8585], ["Ti", 0.4587, 0.969, 0.5587], ["O", 0.5423, 0.7074, 0.9657], ["O", 0.7482, 0.2595, 0.511], ["Ti", 0.1253, 0.6207, 0.9224], ["O", 0.9868, 0.5394, 0.5896], ["O", 0.9723, 0.2067, 0.5158], ["O", 0.2125, 0.1894, 0.684], ["O", 0.8033, 0.6731, 0.6175], ["Ti", 0.5554, 0.7845, 0.9186], ["O", 0.865, 0.6433, 0.5334], ["O", 0.7034, 0.1008, 0.5562], ["O", 0.8136, 0.4555, 0.8777], ["O", 0.2008, 0.7258, 0.8903], ["O", 0.8038, 0.9059, 0.868], ["O", 0.5921, 0.178, 0.7375], ["O", 0.0677, 0.8311, 0.5569], ["O", 0.5028, 0.901, 0.5087], ["O", 0.2376, 0.8219, 0.5007], ["O", 0.059, 0.0973, 0.8477], ["Ti", 0.2359, 0.4969, 0.524], ["O", 0.8868, 0.33, 0.5797], ["Ti", 0.4666, 0.67, 0.6094], ["O", 0.5872, 0.1174, 0.4773], ["Ti", 0.8259, 0.6429, 0.8921], ["O", 0.5332, 0.3426, 0.5011], ["Ti", 0.6756, 0.3853, 0.893], ["O", 0.1652, 0.0127, 0.7769], ["O", 0.7639, 0.0218, 0.9386], ["O", 0.6983, 0.8581, 0.7948], ["O", 0.3484, 0.2735, 0.62], ["O", 0.8144, 0.2395, 0.6983], ["Ti", 0.4316, 0.4594, 0.8362], ["Ti", 0.2531, 0.8197, 0.9468], ["O", 0.8898, 0.8835, 0.4784], ["Ti", 0.4752, 0.4654, 0.7308], ["O", 0.9024, 0.1758, 0.7878], ["Ti", 0.3066, 0.6073, 0.6973], ["O", 0.0342, 0.7425, 0.6484], ["O", 0.8705, 0.558, 0.9417], ["O", 0.6644, 0.4293, 0.9436], ["O", 0.8444, 0.6836, 0.8354], ["Ti", 0.2356, 0.9885, 0.5021], ["O", 0.6007, 0.1503, 0.9738], ["O", 0.1757, 0.5348, 0.7129], ["Ti", 0.531, 0.7294, 0.5235], ["Ti", 0.7581, 0.7058, 0.5637], ["O", 0.2548, 0.7514, 0.6976]]}, "structure_after_r2scan": {"lattice_angstrom": [[11.771, 0.0, 0.0], [0.0, 11.771, 0.0], [0.0, 0.0, 32.359]], "sites_fractional": [["Al", 0.9941, 0.9622, 0.4523], ["In", 0.2794, 0.2621, 0.4481], ["Al", 0.025, 0.4982, 0.4584], ["In", 0.2292, 0.7109, 0.448], ["Al", 0.5089, 0.9866, 0.4633], ["In", 0.7313, 0.2232, 0.4467], ["Al", 0.4852, 0.4481, 0.4772], ["In", 0.7729, 0.764, 0.4525], ["As", 0.1135, 0.3645, 0.4094], ["As", 0.4091, 0.1306, 0.4059], ["As", 0.1195, 0.8649, 0.4047], ["As", 0.3962, 0.6123, 0.4113], ["As", 0.6098, 0.3818, 0.4134], ["As", 0.8932, 0.1131, 0.4114], ["As", 0.6128, 0.8685, 0.4111], ["As", 0.8993, 0.6213, 0.4124], ["Al", 0.999, 0.2461, 0.3634], ["In", 0.2589, 0.0087, 0.3645], ["Al", 0.9982, 0.7469, 0.3618], ["In", 0.2512, 0.5006, 0.3647], ["Al", 0.507, 0.2604, 0.3619], ["In", 0.7465, 0.9958, 0.3641], ["Al", 0.4941, 0.745, 0.3645], ["In", 0.7516, 0.5022, 0.3661], ["As", 0.1142, 0.125, 0.3183], ["As", 0.3858, 0.375, 0.3183], ["As", 0.1142, 0.625, 0.3183], ["As", 0.3858, 0.875, 0.3183], ["As", 0.6142, 0.125, 0.3183], ["As", 0.8858, 0.375, 0.3183], ["As", 0.6142, 0.625, 0.3183], ["As", 0.8858, 0.875, 0.3183], ["Al", 0.0, 0.0, 0.2728], ["In", 0.25, 0.25, 0.2728], ["Al", 0.0, 0.5, 0.2728], ["In", 0.25, 0.75, 0.2728], ["Al", 0.5, 0.0, 0.2728], ["In", 0.75, 0.25, 0.2728], ["Al", 0.5, 0.5, 0.2728], ["In", 0.75, 0.75, 0.2728], ["As", 0.1142, 0.375, 0.2273], ["As", 0.3858, 0.125, 0.2273], ["As", 0.1142, 0.875, 0.2273], ["As", 0.3858, 0.625, 0.2273], ["As", 0.6142, 0.375, 0.2273], ["As", 0.8858, 0.125, 0.2273], ["As", 0.6142, 0.875, 0.2273], ["As", 0.8858, 0.625, 0.2273], ["Al", 0.0, 0.25, 0.1819], ["In", 0.25, 0.0, 0.1819], ["Al", 0.0, 0.75, 0.1819], ["In", 0.25, 0.5, 0.1819], ["Al", 0.5, 0.25, 0.1819], ["In", 0.75, 0.0, 0.1819], ["Al", 0.5, 0.75, 0.1819], ["In", 0.75, 0.5, 0.1819], ["As", 0.1142, 0.125, 0.1364], ["As", 0.3858, 0.375, 0.1364], ["As", 0.1142, 0.625, 0.1364], ["As", 0.3858, 0.875, 0.1364], ["As", 0.6142, 0.125, 0.1364], ["As", 0.8858, 0.375, 0.1364], ["As", 0.6142, 0.625, 0.1364], ["As", 0.8858, 0.875, 0.1364], ["Al", 0.9933, 0.0057, 0.0924], ["In", 0.2511, 0.2497, 0.0906], ["Al", 0.0028, 0.5005, 0.0889], ["In", 0.2494, 0.7496, 0.0897], ["Al", 0.4941, 0.0009, 0.0911], ["In", 0.7469, 0.2554, 0.0918], ["Al", 0.5036, 0.4989, 0.0914], ["In", 0.7555, 0.7433, 0.088], ["As", 0.1229, 0.3783, 0.0437], ["As", 0.3873, 0.1287, 0.0435], ["As", 0.1138, 0.8909, 0.0493], ["As", 0.3826, 0.6123, 0.0468], ["As", 0.6195, 0.381, 0.0448], ["As", 0.8835, 0.1336, 0.0456], ["As", 0.6044, 0.8711, 0.0472], ["As", 0.8922, 0.6184, 0.0397], ["Al", 0.0005, 0.2594, 1.0], ["In", 0.2153, 0.0436, 0.0021], ["Al", 0.0035, 0.7722, 0.0027], ["In", 0.2945, 0.4563, 0.997], ["Al", 0.5061, 0.2586, 0.9976], ["In", 0.7201, 0.0255, 0.0093], ["Al", 0.466, 0.7608, 0.004], ["In", 0.7681, 0.4691, 0.9916], ["O", 0.202, 0.3937, 0.6426], ["O", 0.9882, 0.2532, 0.905], ["O", 0.3874, 0.8102, 0.911], ["O", 0.1163, 0.7381, 0.9671], ["O", 0.8883, 0.8527, 0.9845], ["Ti", 0.9498, 0.218, 0.7389], ["O", 0.0313, 0.2706, 0.656], ["O", 0.353, 0.0512, 0.74], ["O", 0.5877, 0.2734, 0.5826], ["O", 0.6899, 0.7282, 0.5085], ["O", 0.1465, 0.1726, 0.5867], ["Ti", 0.9661, 0.8925, 0.5348], ["O", 0.3359, 0.4433, 0.5703], ["Ti", 0.5098, 0.0449, 0.7401], ["O", 0.5719, 0.1915, 0.6581], ["O", 0.4226, 0.7513, 0.5671], ["Ti", 0.0271, 0.0462, 0.8002], ["O", 0.3575, 0.9817, 0.4677], ["O", 0.3891, 0.421, 0.6894], ["Ti", 0.3498, 0.7379, 0.8614], ["O", 0.3387, 0.8296, 0.9899], ["O", 0.042, 0.0989, 0.7302], ["O", 0.5343, 0.7498, 0.6476], ["Ti", 0.9264, 0.4053, 0.9148], ["Ti", 0.5813, 0.8854, 0.8296], ["O", 0.6118, 0.8988, 0.5849], ["O", 0.4643, 0.0069, 0.6246], ["O", 0.4871, 0.1027, 0.554], ["O", 0.3742, 0.3386, 0.8647], ["O", 0.0884, 0.1607, 0.9738], ["O", 0.5239, 0.4872, 0.6175], ["O", 0.7265, 0.7736, 0.9154], ["O", 0.2262, 0.1527, 0.5001], ["Ti", 0.8501, 0.8317, 0.8229], ["O", 0.3708, 0.5917, 0.8457], ["Ta", 0.5993, 0.0785, 0.9219], ["O", 0.3392, 0.0991, 0.8349], ["Ti", 0.8779, 0.2647, 0.6379], ["O", 0.8409, 0.1332, 0.6178], ["O", 0.4974, 0.9721, 0.7902], ["O", 0.6069, 0.9755, 0.8721], ["Ti", 0.6515, 0.4074, 0.6008], ["Ti", 0.1219, 0.2191, 0.534], ["O", 0.2296, 0.6238, 0.5514], ["O", 0.8276, 0.8377, 0.5646], ["O", 0.4434, 0.5962, 0.7308], ["O", 0.0384, 0.3432, 0.7362], ["O", 0.1428, 0.3722, 0.5308], ["Ti", 0.2318, 0.7721, 0.5587], ["Ta", 0.0743, 0.1265, 0.911], ["O", 0.4453, 0.4059, 0.7838], ["Ti", 0.7746, 0.9764, 0.5898], ["O", 0.3474, 0.5899, 0.6375], ["O", 0.9599, 0.912, 0.793], ["Ti", 0.9002, 0.4708, 0.5475], ["Ti", 0.9581, 0.6028, 0.6311], ["O", 0.6064, 0.6561, 0.5737], ["O", 0.2212, 0.5399, 0.9462], ["O", 0.4017, 0.337, 0.9744], ["Ti", 0.8577, 0.1794, 0.5518], ["O", 0.6543, 0.2005, 0.8898], ["O", 0.0269, 0.513, 0.8995], ["O", 0.9383, 0.4359, 0.4959], ["O", 0.7369, 0.3498, 0.6433], ["O", 0.0771, 0.9767, 0.4979], ["Ti", 0.6675, 0.2587, 0.6975], ["O", 0.9145, 0.3576, 0.9724], ["O", 0.5262, 0.7631, 0.8578], ["Ti", 0.1908, 0.0517, 0.7187], ["O", 0.3227, 0.8487, 0.8224], ["Ti", 0.6009, 0.2021, 0.5247], ["Ti", 0.4872, 0.1702, 0.6127], ["Ti", 0.0852, 0.4193, 0.69], ["Ti", 0.3578, 0.426, 0.6231], ["Ta", 0.8632, 0.8974, 0.9287], ["O", 0.2527, 0.8121, 0.615], ["O", 0.9836, 0.9978, 0.927], ["O", 0.4978, 0.5844, 0.5006], ["Ta", 0.579, 0.9047, 0.6461], ["O", 0.1567, 0.9393, 0.6859], ["O", 0.4462, 0.1233, 0.9152], ["O", 0.5502, 0.9293, 0.9487], ["O", 0.7323, 0.9452, 0.6454], ["O", 0.9612, 0.4927, 0.6717], ["O", 0.626, 0.3931, 0.7168], ["Ti", 0.183, 0.2374, 0.6361], ["O", 0.9206, 0.0211, 0.5626], ["O", 0.7419, 0.4749, 0.5637], ["O", 0.2196, 0.1934, 0.9057], ["O", 0.3093, 0.9533, 0.5538], ["O", 0.9475, 0.7455, 0.9154], ["O", 0.5528, 0.9425, 0.7025], ["O", 0.3373, 0.4162, 0.4822], ["Ti", 0.1764, 0.7997, 0.6611], ["Ti", 0.3251, 0.9887, 0.7988], ["Ti", 0.3508, 0.194, 0.8802], ["O", 0.2074, 0.9726, 0.9408], ["O", 0.1472, 0.5656, 0.4786], ["O", 0.5812, 0.4507, 0.8594], ["Ti", 0.4694, 0.949, 0.5595], ["O", 0.537, 0.703, 0.9612], ["O", 0.7562, 0.2462, 0.5131], ["Ti", 0.1206, 0.6247, 0.9233], ["O", 0.0031, 0.5203, 0.5869], ["O", 0.9792, 0.19, 0.517], ["O", 0.2253, 0.1652, 0.6822], ["O", 0.8181, 0.6526, 0.6168], ["Ti", 0.5572, 0.801, 0.9204], ["O", 0.8782, 0.626, 0.5328], ["O", 0.7142, 0.0839, 0.5576], ["O", 0.8178, 0.3839, 0.8764], ["O", 0.2074, 0.7248, 0.8917], ["O", 0.8492, 0.9145, 0.8676], ["O", 0.6034, 0.1653, 0.7382], ["O", 0.0757, 0.8145, 0.559], ["O", 0.516, 0.8866, 0.5095], ["O", 0.243, 0.8107, 0.5019], ["O", 0.0685, 0.0717, 0.8533], ["Ti", 0.241, 0.4865, 0.5221], ["O", 0.8944, 0.3143, 0.581], ["Ti", 0.477, 0.6542, 0.6094], ["O", 0.5969, 0.1041, 0.4786], ["Ti", 0.8304, 0.663, 0.8983], ["O", 0.5397, 0.3272, 0.5037], ["Ti", 0.6721, 0.357, 0.8927], ["O", 0.1777, 0.0097, 0.7788], ["O", 0.752, 0.0116, 0.9432], ["O", 0.708, 0.8542, 0.8014], ["O", 0.3617, 0.255, 0.6203], ["O", 0.8267, 0.2303, 0.7003], ["Ti", 0.4424, 0.4538, 0.8379], ["Ti", 0.2522, 0.829, 0.9445], ["O", 0.8958, 0.8762, 0.4802], ["Ti", 0.4838, 0.4476, 0.7319], ["O", 0.9275, 0.1703, 0.7905], ["Ti", 0.319, 0.5891, 0.6966], ["O", 0.0513, 0.7143, 0.6493], ["O", 0.8284, 0.5416, 0.9338], ["O", 0.6624, 0.3865, 0.945], ["O", 0.8492, 0.685, 0.8418], ["Ti", 0.2457, 0.9775, 0.5028], ["O", 0.6011, 0.1516, 0.9772], ["O", 0.184, 0.5215, 0.7108], ["Ti", 0.5421, 0.7137, 0.5238], ["Ti", 0.77, 0.6868, 0.563], ["O", 0.2721, 0.7352, 0.6976]]}, "definitions": "The barrier for holes is the channel's valence edge less the insulator's, and that for electrons is the insulator's conduction edge less the channel's. By our own rule, the glass's valence edge passes over one filled level for every 20 anions, which in oxides usually puts it 0.2 to 0.7 eV under the highest, and with nitrogen can put it further. Its conduction edge passes over up to as many empty levels that are spread over fewer than ten atoms.", "run_times": ["r²SCAN and HSE06 on the channel's crystal in our DFT code (8 atoms): 322 s on 16 vCPUs (Intel Xeon).", "melt, quench and vibrations of the glass with PET-MAD, 6 runs (107 atoms): 2,342 to 2,543 s each on 4 vCPUs (AMD EPYC).", "r²SCAN relaxation of the glass in our DFT code, 6 runs (107 atoms): 296 to 766 s each on 16 vCPUs (AMD EPYC).", "levels of the glass in our DFT code, once with HSE06 and twice with dielectric-dependent PBE0, 6 runs (107 atoms): 340 to 568 s each on 16 vCPUs (AMD EPYC, Intel Xeon).", "melt and quench of the insulator on the channel with PET-MAD, 10 runs (234 atoms): 878 to 1,435 s each on 16 vCPUs (AMD EPYC, Intel Xeon).", "r²SCAN relaxation of the stack in our DFT code, 10 runs (234 atoms): 280 to 949 s each on 16 vCPUs (Intel Xeon)."]}